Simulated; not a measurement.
{"formula": "CdZn3Se4", "space_group": "P-43m", "property": "point defect", "of": {"defect": "Se on Cd's site"}, "method": {"name": "DD-RSH-CAM supercell at one k-point, with the atoms held where r²SCAN left them after a search in PBEsol, and corrected for its size", "program": "VASP 6.6.1, with our DFT code for the band gap and the permittivities, and pydefect 0.10.1 for the correction", "known_error": "This sort of defect wasn't checked systematically, but donors' levels deeper than 0.1 eV were 0.4 eV from measured ones on average, and anion vacancies' 0.2 eV."}, "notes": ["Only the nearest neighbours are listed, so longer bonds may be left out.", "The remaining notes are on the crystal's structure and ground state.", "The gap in r²SCAN is typically 20 to 30% too narrow, by our tests."], "caution": "The crystal's structure or ground state is in some doubt; see the notes after the results.", "values": {"host_band_gap_eV": 2.7, "stable_charges": [2, 1, 0, -2], "further_charges_may_be_stable": true, "transition_levels": [{"charges": "+2/+1", "above_valence_band_eV": 0.49, "below_conduction_band_eV": 2.21}, {"charges": "+1/0", "above_valence_band_eV": 0.88, "below_conduction_band_eV": 1.82}, {"charges": "0/-2", "above_valence_band_eV": 2.22, "below_conduction_band_eV": 0.48}]}, "structure": {"cell": {"a": 5.783}, "sites": [["Cd", "1a", 0, 0, 0], ["Zn", "3c", 0, 0.5, 0.5], ["Se", "4e", 0.2615, 0.2615, 0.2615]], "relaxed_in": "r²SCAN", "starting_structure": "a calculated one from the Materials Project"}, "ground_state": {"method": "r²SCAN", "program": "our DFT code", "energy_above_hull_meV_per_atom": 14, "magnetic_order": "none"}, "notes_on_the_results": {"notes": ["Charges from +4 to −2 were calculated, in a supercell of 48 atoms whose images lie 10.0 Å apart. There, at one mean-value k-point, away from Γ, VASP relaxed 27 defect structures with PBEsol, and then, with r²SCAN, the best at each charge that the defect held. A relaxation stops, often at its first step in the second functional, once it is predicted to gain under 4 meV more in the first or 8 meV in the second, and that gain is counted. One that runs out of steps may have up to 50 meV left. The size correction (after Kumagai and Oba) uses a static permittivity of 9.7.", "VASP then ran DD-RSH-CAM on six of the defect's structures and on the perfect cell, with the atoms held. Those are the states that were stable in r²SCAN or might become so, and the hybrid hasn't tested any other charge. The valence-band top is the perfect cell's highest level, moved by r²SCAN's step from its k-point to the true top, and the gap of 2.7 eV is DD-RSH-CAM's by our DFT code. DD-RSH-CAM's share of exact exchange falls from 100% at short range to 16% at long range, which is the inverse of the crystal's electronic permittivity, and is half way between at 0.4 Å.", "As the Fermi level rises through the gap, the defect's charge goes from +2 to +1, then 0, then −2. (+2/+1) lies 0.49 eV above the valence-band top and 2.21 eV below the conduction-band bottom. (+1/0) lies 0.88 eV above the valence-band top and 1.82 eV below the conduction-band bottom. (0/−2) lies 2.22 eV above the valence-band top and 0.48 eV below the conduction-band bottom. It takes more than one electron at once, but there the charge −1 lies 0.06 eV higher, so near that a negative U isn't shown.", "Counting from the valence-band top, the study from r²SCAN's energies, in HSE06's gap of 2.1 eV, has (+2/+1) at 0.29 eV; (+1/0) at 0.66 eV; (0/−2) at 1.80 eV. That puts (+2/+1) 1.81 eV, (+1/0) 1.44 eV and (0/−2) 0.30 eV below HSE06's conduction-band bottom.", "At a charge of +2, it has 4 Se at 2.58 to 2.62 Å, where Cd had 4 Se at 2.62 Å. At a charge of +1, with one unpaired electron and 86% of the atoms' spin on two Se, it has 4 Se at 2.57 to 3.06 Å, where Cd had 4 Se at 2.62 Å, and lies 0.5 Å off the site. At a charge of 0, it has 3 Se at 2.57 Å, where Cd had 4 Se at 2.62 Å (of which 1 Se is now 3.34 Å away), and lies 0.9 Å off the site. At a charge of −2, it has 1 Se at 2.36 Å and 1 Zn at 2.39 Å, where Cd had 4 Se at 2.62 Å (of which 3 Se are now 2.97 to 3.65 Å away), and lies 1.7 Å off the site, and one Se atom has moved 1.0 Å away from the defect's site.", "The remaining notes are on the crystal's structure and ground state.", "Learned potentials relaxed some other structures of this formula and put them higher, and DFT didn't calculate them, so one may still be lower."]}, "run_times": {"this_property": ["Our DFT code, r²SCAN DFPT permittivity and Born charges with their ground state (8 atoms, 5×5×5 k-mesh, 7×7×7 k-mesh for the density and further k-points of its own for the field's response): 71 s on 4 vCPUs (AMD EPYC).", "Our DFT code, RPA@r²SCAN dielectric matrix at one q-point with its ground state (8 atoms, 4 k-points, 807 empty bands, 150 eV screening cutoff): 13 s on 16 vCPUs (AMD EPYC).", "Our DFT code, DD-RSH-CAM single point (8 atoms, 54 k-points): 25 s on 16 vCPUs (AMD EPYC).", "Our DFT code, r²SCAN single point (8 atoms, 54 k-points): 6 s on 4 vCPUs (Intel Xeon).", "Our DFT code, HSE06 single point (8 atoms, 54 k-points): 16 s on 16 vCPUs (Intel Xeon).", "Our DFT code, r²SCAN single point with band energies (8 atoms, 5×5×5 k-mesh, bands at 4 k-points): 6 s on 4 vCPUs (Intel Xeon).", "Our DFT code, r²SCAN DFPT Γ-point phonons, permittivity and Born charges with their ground state (8 atoms, 5×5×5 k-mesh, 7×7×7 k-mesh for the density and further k-points of its own for the field's response): 54 s on 16 vCPUs (Intel Xeon).", "pydefect, finite-size charge corrections, 31 runs: 2 to 5 s each on 4 vCPUs, summing to 83 s.", "Its runs, timed or not, include those on the perfect crystal, and the semilocal search for the defect's structures."]}}